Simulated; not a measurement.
{"formula": "Ca3SiO", "space_group": "Pm-3m", "property": "Seebeck coefficient against doping and temperature", "of": {"carriers": "electrons"}, "method": {"name": "Boltzmann equation at a constant relaxation time, on HSE06's bands with spin–orbit coupling, as our own script fitted them to its levels and r²SCAN's", "program": "The DFT code and BoltzTraP2 26.3.1", "known_error": "In our tests on 16 doped crystals with gaps under 1 eV in r²SCAN, it missed 66 measured coefficients by 20 μV/K in the median, and nine in ten by under 70."}, "notes": ["BoltzTraP2 interpolated the bands from 109 k-points that symmetry leaves distinct, and misses further points near the edges by about 2 meV.", "Each mass is that of one parabolic band with as many electrons and the same conductivity or Seebeck coefficient. Those are of the electrons alone, and count the undoped crystal's own among them.", "While one sign of carrier conducts, the coefficient depends on how the relaxation time changes with energy, and not on its length. The second set of values has scattering in proportion to the density of states, which in doped crystals missed measurements by more, nearly always falling short, and sometimes had the wrong sign.", "The highest power factor is sought among the dopings of 10¹⁷ to 10²¹ per cm³ that give the coefficient the carriers' own sign, and leave the Fermi level within 0.5 eV of the gap.", "Doping only moves the Fermi level in the static crystal's bands, which is crude at 10²¹ per cm³. Phonon drag and polarons are left out, and whether the crystal can be so doped or so heated isn't calculated."], "caution": "Some of these results are doubtful; see the notes after them.", "values": {"net_doping_per_cm3": [1e+18, 1e+19, 1e+20, 1e+21], "seebeck_coefficient_microvolt_per_K": {"300 K": [-339, -159, -52, null], "600 K": [-395, -250, -102, null], "900 K": [-47, -277, -145, null]}, "seebeck_coefficient_with_scattering_by_density_of_states_microvolt_per_K": {"300 K": [-277, -101, -15, null], "600 K": [-338, -180, -40, null], "900 K": [-90, -211, -72, null]}, "conductivity_over_relaxation_time_1e18_per_ohm_m_s": {"300 K": [0.2, 1.9, 12, null], "600 K": [0.17, 1.5, 11, null], "900 K": [0.53, 1.3, 10, null]}, "undoped_seebeck_coefficient_microvolt_per_K": {"300 K": -28, "600 K": 40, "900 K": 56}, "undoped_seebeck_coefficient_with_scattering_by_density_of_states_microvolt_per_K": {"300 K": -120, "600 K": -45, "900 K": -15}, "undoped_conductivity_over_relaxation_time_1e18_per_ohm_m_s": {"300 K": 0.00026, "600 K": 0.064, "900 K": 0.52}, "undoped_carriers_of_each_sign_per_cm3": {"300 K": 660000000000000.0, "600 K": 1.9e+17, "900 K": 1.8e+18}, "fermi_level_above_the_conduction_band_bottom_eV": {"300 K": [-0.04, 0.04, 0.19, null], "600 K": [-0.14, -0.01, 0.17, null], "900 K": [-0.2, -0.08, 0.14, null]}, "conductivity_mass_in_electron_masses": {"300 K": [0.14, 0.15, 0.23, null], "600 K": [0.18, 0.19, 0.25, null], "900 K": [0.22, 0.22, 0.27, null]}, "seebeck_mass_in_electron_masses": {"300 K": [0.3, 0.31, 0.38, null], "600 K": [0.33, 0.34, 0.39, null], "900 K": [0.37, 0.38, 0.42, null]}, "highest_power_factor_over_relaxation_time_1e10_W_per_m_K2_s": {"300 K": 4.7, "600 K": 12, "900 K": 22}, "doping_at_that_power_factor_per_cm3": {"300 K": 1e+19, "600 K": 5e+19, "900 K": 1e+20}, "seebeck_coefficient_at_that_power_factor_microvolt_per_K": {"300 K": -141, "600 K": -140, "900 K": -139}, "gap_of_these_bands_eV": 0.46}, "structure": {"cell": {"a": 4.696}, "sites": [["Ca", "3c", 0, 0.5, 0.5], ["Si", "1a", 0, 0, 0], ["O", "1b", 0.5, 0.5, 0.5]], "relaxed_in": "r²SCAN", "starting_structure": "a calculated one from the Open Quantum Materials Database"}, "ground_state": {"method": "r²SCAN", "program": "dft", "energy_above_hull_meV_per_atom": 0, "magnetic_order": "none"}, "notes_on_the_results": {"notes": ["The bands are r²SCAN's, corrected by a fit to HSE06's own levels at 46 k-points. Near the edges the fit misses a point that is left out of it by about 2 meV, on average.", "The bands have a gap of 0.46 eV, against a gap of 0.17 eV in r²SCAN with spin–orbit coupling.", "Within 0.3 eV of their bottom, the conduction bands have minima at Γ (one valley, shared by 2 bands).", "The undoped crystal's own electrons and holes change the coefficient by 10 μV/K or more up to 10¹⁸ per cm³ at 600 K and up to 10¹⁹ at 900 K, and the second set's often at heavier doping and lower temperature too. Those values hang on the gap, and on giving electrons and holes the same relaxation time.", "The undoped values hang on the gap, and the coefficient above all on the assumption that electrons and holes have the same relaxation time. At 600 and 900 K the two sets disagree even in its sign, so the bands alone don't settle it. At 300 K they hold only for a perfect crystal, since a real one's defects can outnumber so few carriers.", "A null Seebeck coefficient at one doping is where the Fermi level would lie over 0.5 eV beyond the gap, which wasn't calculated.", "The remaining notes are on the crystal's structure and ground state.", "In r²SCAN, a gap as narrow as this crystal's is often half the real one, or less."]}, "run_times": {"this_property": ["r²SCAN+SOC single point with band energies, 6 runs (5 atoms, 256 k-points): from 9 s (bands at 10 k-points) to 14 s (bands at 35 k-points) on 4 vCPUs (Intel Xeon), summing to 68 s.", "Gaussian-process model of a hybrid's correction to the bands, 3 runs: 1 to 2 s each on 4 vCPUs (AMD EPYC), summing to 5 s.", "HSE06+SOC single point with band energies, 2 runs (5 atoms, 5×5×5 k-mesh, light settings): 33 s (bands at 20 k-points) and 36 s (bands at 16 k-points) on 16 vCPUs (Intel Xeon).", "BoltzTraP2, band interpolation and Boltzmann transport (5 atoms, 8 bands, 109 irreducible k-points): 11 s on 4 vCPUs (AMD EPYC).", "BoltzTraP2, band interpolation and search for valleys (5 atoms, 8 bands, 109 irreducible k-points): 12 s on 4 vCPUs (AMD EPYC).", "Together these used 25 vCPU-minutes."]}}